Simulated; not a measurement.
{"formula": "YNpCl6", "space_group": "C2", "property": "relaxed structure and formation energy", "method": {"name": "r²SCAN+rVV10", "program": "dft", "known_error": "On compounds of Pa to Cm in our tests, with or without rVV10, it missed over 50 measured formation enthalpies by 0.07 to 0.08 eV per atom and 147 volumes by 2.2% on average."}, "notes": ["The values with spin–orbit coupling rest on a further run, with no atom moved and the spins started along c. All the others leave it out. With Pa to Cm we haven't tested the coupling's effect on the formation energy against measurement, and it can differ much between functionals and between programs.", "The hull is built from a list of measured and predicted phases of these elements, in the same method. Most of those were relaxed by a learned potential and then loosely by DFT, which in a few left the potential's cell as it was.", "In our tests the cohesive energies of 22 transition metals missed by 0.4 eV per atom on average, and a compound carries its elements' errors in proportion.", "In our tests the cohesive energies of Th to Cm missed by up to 1 eV per atom.", "A label such as Cl1 counts that element's sites, in the structure's order.", "Through its 6 Cl, Y shares edges with 3 Np. Through its 6 Cl, Np shares edges with 3 Y.", "Our list of phases has no other structure of this formula, so none was compared.", "A partly filled 5f shell has several states in r²SCAN, and a calculation can end in one that is up to 0.1 eV per atom above the lowest, with another gap and another ranking of the magnetic orders.", "The moments on neptunium are the spins alone, without the orbital moment, which opposes the spin and is usually as large or larger. The real moments on neptunium, and their order, may be quite different, or they may vanish.", "Neptunium has no stable isotope, so this crystal is radioactive.", "With spin–orbit coupling a gap in r²SCAN+rVV10 is usually too narrow, so it needn't be nearer the real one than the gap without.", "r²SCAN+rVV10 can choose the wrong magnetic order, or give one to a crystal that really has none."], "caution": "Some of these results are doubtful; see the notes after them.", "structure": {"cell": {"a": 6.962, "b": 12.316, "c": 6.273, "beta": 111.9}, "sites": [["Y", "2a", 0, 0, 0], ["Np", "2a", 0, 0.3282, 0], ["Cl", "4c", 0.2222, 0.1583, 0.2589], ["Cl", "4c", 0.2381, 0.9901, 0.7572], ["Cl", "4c", 0.2488, 0.3477, 0.7476]], "relaxed_in": "r²SCAN+rVV10", "before_relaxation": {"source": "a calculated one from the Open Quantum Materials Database", "space_group": "C2", "cell": {"a": 7.009, "b": 12.151, "c": 6.46, "beta": 111.36}, "sites": [["Y", "2a", 0, 0, 0], ["Np", "2a", 0, 0.3321, 0], ["Cl", "4c", 0.2248, 0.1615, 0.2464], ["Cl", "4c", 0.2362, 0.991, 0.759], ["Cl", "4c", 0.248, 0.3454, 0.7572]]}}, "values": {"formation_energy_eV_per_atom": -2.531, "energy_above_hull_meV_per_atom": 88, "cohesive_energy_eV_per_atom": 4.67, "band_gap_eV": 1.84, "gap_is_direct": false, "least_direct_gap_eV": 1.87, "density_g_per_cm3": 3.58, "volume_Å3_per_atom": 31.19, "magnetic_order": "ferromagnetic", "kind_of_order_is_decided_in_this_method": false, "net_moment_μB_per_formula_unit": 4.0, "formation_energy_with_spin_orbit_eV_per_atom": -2.498, "band_gap_with_spin_orbit_eV": 1.68, "dimensions_of_bonding": 2, "is_polar": true, "nearest_neighbours_Å": {"Y–Cl": 2.64, "Np–Cl": 2.74}, "neighbours": {"Y": "6 Cl (4 at 2.64 and 2 at 2.65 Å) [YCl₆ octahedron, angles 84 to 93°]", "Np": "6 Cl (2 at 2.74, 2 at 2.75 and 2 at 2.76 Å) [NpCl₆ octahedron, angles 80 to 97°]", "Cl1": "1 Y at 2.64 Å and 1 Np at 2.74 Å", "Cl2": "1 Y at 2.64 Å and 1 Np at 2.75 Å", "Cl3": "1 Y at 2.65 Å and 1 Np at 2.76 Å"}, "lowest_mixture_of_other_formulas": [{"formula": "NpCl3", "space_group": "P6_3/m", "share_of_atoms": 0.5, "formation_energy_eV_per_atom": -2.533, "structure_is_from": "the Materials Project"}, {"formula": "YCl3", "space_group": "Cmcm", "share_of_atoms": 0.5, "formation_energy_eV_per_atom": -2.705, "structure_is_from": "our own calculations"}], "energy_above_that_mixture_meV_per_atom": 88}, "notes_on_the_results": {"notes": ["DFT reaches this structure both by itself and after a learned potential has taken the relaxation's first steps. No distortion of lower symmetry was looked for, except any that an order of spins or orbitals brings, so the crystal may be unstable against one.", "The lowest orders that were compared lie within 1 meV per magnetic atom of each other, so in this method the crystal would order only below about 10 K, if at all, unless other pairs of spins couple more strongly.", "The strongest bonds, judged by their lengths, form layers, and the shortest contact between those is Cl–Cl at 3.65 Å.", "The formation energy is relative to hcp Y (ferromagnetic in r²SCAN+rVV10, unlike the real metal; the moments lower that metal by about 40 meV per Y atom), α-Np and Cl₂ molecules.", "The YCl₃ in the mixture lies 29 meV per atom below a measured form, which is in space group C2/m (COD 1528118).", "The magnetic order is undecided, since the lowest states are too close to rank with confidence.", "The band gap is indirect, from Γ to the zone-boundary point k = (0, 1, 0.5). Both edges of the gap belong to the majority spin. The least direct gap within one spin lies at the zone-boundary point k = (0, 1, 0.5). r²SCAN puts the filled 5f levels of neptunium too high and the empty ones too low, so the real gap may be much wider than r²SCAN's, as it was by 1.5 to 2 eV in our tests of three dioxides. Here k is in the reciprocal axes of the conventional cell."]}, "run_times": {"relaxation_and_ground_state": ["The learned potential PET-OMat, first guess at the structure, which DFT may not use (8 atoms): 11 s on 4 vCPUs (AMD EPYC).", "r²SCAN+rVV10 single point, 8 runs (spin-polarised): from 47 s (8 atoms, 48 k-points, light settings) to 3.4 min (8 atoms, 36 k-points) on 4 vCPUs (Intel Xeon), summing to 12 min.", "r²SCAN+rVV10 single point, 2 runs (16 atoms, spin-polarised, light settings): 22 s (18 k-points) and 27 s (24 k-points) on 16 vCPUs (Intel Xeon).", "r²SCAN+rVV10 relaxation, with its SCF unconverged, 5 runs (spin-polarised): from 94 s (8 atoms, 36 k-points) to 5.1 min (16 atoms, 90 k-points) on 16 vCPUs (Intel Xeon), summing to 14 min.", "r²SCAN+rVV10 relaxation, 5 runs (8 atoms, spin-polarised): from 93 s (3×3×3 k-mesh, 5 steps) to 14 min (36 k-points, 19 steps) on 16 vCPUs (Intel Xeon), summing to 26 min.", "r²SCAN+rVV10 relaxation (16 atoms, 90 k-points, spin-polarised, 2 steps): 6.0 min on 32 vCPUs (Intel Xeon).", "r²SCAN+rVV10 single point with band energies, 2 runs (8 atoms, 180 k-points, spin-polarised): 3.9 min (bands at 99 k-points) and 7.9 min (bands at 21 k-points) on 16 vCPUs (Intel Xeon).", "r²SCAN+rVV10 single point with band energies (8 atoms, 24 k-points, bands at 14 k-points, spin-polarised): 9.3 min on 4 vCPUs (Intel Xeon).", "r²SCAN+rVV10+SOC single point with band energies, 2 runs (8 atoms, 24 k-points): 1.7 min (bands at 14 k-points) and 8.1 min (with a search for the band edges over many further k-points) on 16 vCPUs.", "Together these used 21 vCPU-hours."]}}